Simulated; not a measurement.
{"formula": "Cs2La2CeSe6", "space_group": "C2/m", "property": "band gap", "method": {"name": "HSE06, without phonons or spin–orbit coupling, but for the values that name the coupling", "program": "our DFT code", "known_error": "In our three tests on gaps that end in an empty f level, HSE06 without spin–orbit coupling lay 0 to 1.1 eV above the measured optical gap."}, "notes": ["Coordinates of k are in the reciprocal axes of the conventional cell.", "The remaining notes are on the crystal's structure and ground state.", "r²SCAN leaves the 4f electron of trivalent Ce at the Fermi level, which can make an insulator a metal. A partly filled 4f shell has several states in r²SCAN, and a calculation can end in one that is up to 0.1 eV per atom above the lowest."], "caution": "The crystal's structure or ground state is in some doubt; see the notes after the results.", "structure": {"cell": {"a": 7.567, "b": 13.026, "c": 8.796, "beta": 106.97}, "sites": [["Cs", "4g", 0, 0.1704, 0], ["La", "4h", 0, 0.3339, 0.5], ["Ce", "2c", 0, 0, 0.5], ["Se", "4i", 0.2533, 0, 0.3136], ["Se", "8j", 0.2228, 0.16, 0.6865]], "relaxed_in": "r²SCAN+rVV10", "starting_structure": "a calculated one from the Alexandria database"}, "values": {"band_gap_eV": 2.14, "gap_type": "indirect", "valence_top_at": "zone-boundary point k = (0, 1, 0)", "conduction_bottom_at": "zone-boundary point k = (0, 0, 0.5)", "least_direct_gap_eV": 2.17, "least_direct_gap_at": "zone-boundary point k = (0, 1, 0)", "band_gap_with_spin_orbit_eV": 2.07}, "ground_state": {"method": "r²SCAN+rVV10", "program": "our DFT code", "energy_above_hull_meV_per_atom": 49, "band_gap_eV": 1.2, "magnetic_order": "none"}, "repeats": [{"of": "relaxation and ground state", "report": ["VASP relaxed Cs₂La₂CeSe₆ again in r²SCAN+rVV10, from our DFT code's structure but with its own starting spins, with VASP's own PAW files and energies of the elements. Our DFT code's values are in brackets.", "It has space group C2/m, with a = 7.572 Å (7.567 Å), b = 13.035 Å (13.026 Å), c = 8.801 Å (8.796 Å), β = 106.96° (106.97°), and no atom shifted by more than 0.002 Å within the cell.", "Formation energy: −2.008 eV per atom (−2.006).", "Volume: 37.76 Å³ per atom (37.69).", "Gap in HSE06: 2.11 eV (2.14).", "Gap in r²SCAN+rVV10: 1.18 eV (1.20).", "For the gap, VASP ran HSE06 on a coarse k-mesh. Its gap is corrected by the change in our DFT code's from that mesh to the ground state's, which is −0.04 eV."], "run_times": {"this_calculation": ["The learned potential PET-OMat, finite-difference Hessian to precondition DFT's relaxation, 2 runs (11 atoms): 12 to 15 s each on 4 vCPUs (AMD EPYC).", "Our DFT code, HSE06 single point with band energies (11 atoms, 5 k-points, bands at 2 k-points): 69 s on 16 vCPUs (Intel Xeon)."]}}, {"of": "a study of the band edges with spin–orbit coupling", "report": ["VASP calculated the crystal again in r²SCAN with spin–orbit coupling, self-consistently and with no atom moved. VASP's levels were taken at the k-points of our DFT code's edges. The bands without the coupling are our DFT code's.", "Band gap with the coupling: 1.10 eV, indirect, from the zone-boundary point k = (0, 1, 0) to Γ. At the valence edge's k-point the direct gap is only 6.9 meV wider. Here k is in the reciprocal axes of the conventional cell.", "Without the coupling, the conduction edge at the zone-boundary point k = (0.5, 0.5, −0.5) has three levels within 201 meV. With it, the second pair of levels there lies 164 meV higher than the first, and the third 249 meV higher. The closest fit to one threefold level has a split-off energy of 107 meV. That doesn't count as a value, since they may be unrelated f levels of Ce or La.", "Without the coupling, the valence edge isn't a threefold level that lies clear of the other bands, so it gets no split-off energy.", "The crystal has an inversion, which with time reversal keeps every level twofold, so no band's spins are split."]}], "notes_on_the_results": {"notes": ["The gap with spin–orbit coupling is HSE06's, less the 0.07 eV that the coupling takes from the gap in r²SCAN on this structure.", "The remaining notes are on the crystal's structure and ground state.", "Its Ce comes out tetravalent, with no moment, which is doubtful in a compound without N, O, F or Cl: in our tests Ce was trivalent in all 30 such compounds that had a gap and a measured structure, though most of their formulas ask for that. So the real crystal, if it exists, may have moments on Ce, and then a narrower gap or none, whatever the method's usual error."]}, "run_times": {"this_property": ["Our DFT code, HSE06 single point with band energies (11 atoms, 36 k-points, bands at 3 k-points): 3.4 min on 32 vCPUs (Intel Xeon).", "Our DFT code, r²SCAN single point, 2 runs (11 atoms): 19 s (3×3×3 k-mesh) and 21 s (100 k-points) on 4 vCPUs (Intel Xeon).", "Our DFT code, r²SCAN single point with band energies (11 atoms, 3×3×3 k-mesh, bands at 78 k-points): 19 s on 16 vCPUs (Intel Xeon).", "Our DFT code, r²SCAN single point with band energies (11 atoms, 3×3×3 k-mesh, bands at 32 k-points): 53 s on 4 vCPUs (Intel Xeon).", "Our DFT code, r²SCAN+SOC single point with band energies (11 atoms, 3×3×3 k-mesh, with a search for the band edges over many further k-points): 22 s on 16 vCPUs (Intel Xeon).", "Together these used 2.1 vCPU-hours.", "Of these, the runs added for a study of the band edges with spin–orbit coupling (methods run: r²SCAN, r²SCAN+SOC) used 17 vCPU-minutes.", "A calculation may also rest on runs that weren't added for it."]}}